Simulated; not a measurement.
{"formula": "Lu0.25Y0.75NiO3", "space_group": "Pnma", "property": "random alloy", "of": {"alloy": "Lu1-xYxNiO3", "x": 0.75}, "method": {"name": "r²SCAN+U (U = 2.4 eV on Ni) on a special quasirandom cell of 80 atoms, at 0 K and without the entropy of mixing", "program": "The DFT code, and icet 4.0 for the arrangement", "known_error": "We have no test on such alloys, and in our tests on eight alloys of two metals, the mixing energy missed the measured or fitted one by 17 meV per atom on average, and by 48 in Cu–Au."}, "notes": ["In our tests two codes' mixing energies differed by up to 1.3 meV per atom, which here would be 0.03 eV in the interaction parameter.", "r²SCAN+U can choose the wrong magnetic order for an end member, or give one to a crystal that really has none.", "The cell holds only 4 Lu atoms, so it is a rough stand-in for a random alloy.", "The distances are means over each shared site's 8 nearest atoms."], "caution": "Some of these results are doubtful; see the notes after them.", "values": {"mixing_energy_meV_per_atom": 3.8, "interaction_parameter_eV_per_shared_site": 0.101, "formation_energy_eV_per_atom": -2.499, "net_spin_moment_μB_per_atom": 0.2, "mean_sizes_of_spin_moments_in_atomic_spheres_μB": {"Ni": 1.15, "O": 0.06}, "density_g_per_cm3": 6.84, "volume_Å3_per_atom": 10.54, "volume_above_vegards_law_percent": 0.1, "mean_nearest_neighbour_distances_Å": {"Lu–O": 2.36, "Y–O": 2.39}}, "structure": {"cell": {"a": 5.527, "b": 7.393, "c": 5.158}, "sites": [[{"Lu": 0.25, "Y": 0.75}, "4c", 0.0759, 0.25, 0.4799], ["Ni", "4a", 0, 0, 0], ["O", "4c", 0.47, 0.25, 0.6029], ["O", "8d", 0.1942, 0.5515, 0.6955]], "relaxed_in": "r²SCAN+U", "starting_structure": "one between the relaxed LuNiO3 and YNiO3, both begun in the structure of LuNiO3, which is a measured one from the Crystallography Open Database"}, "ground_state": {"method": "r²SCAN+U", "program": "dft", "energy_above_hull_meV_per_atom": 4}, "notes_on_the_results": {"notes": ["Those differ slightly, which adds to the error of any difference between the runs, and can by itself fail a check.", "The cell has no gap in r²SCAN+U, so HSE06 wasn't run.", "The mixing energy takes the end members on the cell's own k-points, and would be 3.8 meV per atom with them on their usual meshes. In our tests on small cells of metals, the k-points left errors of up to 4 meV per atom in the mixing energy.", "The cell's spins were started in the ferromagnetic order that was found for YNiO3, but any on Lu as they lie in LuNiO3, with its ions' orbitals filled as in the end members. No other start was tried, so a lower state may exist, and a real alloy's spins may be disordered. The mixing energy is taken from each end member's own lowest state, which for LuNiO3 is ferromagnetic.", "The cell comes out as a metal with its U, which suits insulators: a U favours moments, and an order of charges or orbitals that would open a gap can be missed.", "The structure is the supercell's average, in LuNiO3's symmetry, and the atoms lie up to 0.04 Å from its sites. A learned potential took the relaxation's first steps, and DFT finished it.", "The formation energy is relative to hcp Lu (ferromagnetic in r²SCAN, unlike the real metal; the moments lower that metal by about 25 meV per Lu atom), hcp Y (ferromagnetic in r²SCAN, unlike the real metal; the moments lower that metal by about 40 meV per Y atom), Ni's fitted energy and O₂'s fitted energy."]}, "run_times": {"this_property": ["r²SCAN+U single point, 21 runs (20 atoms): from 13 s (24 k-points, spin-polarised, light settings) to 46 s (48 k-points, spin-polarised) on 4 vCPUs (AMD EPYC), summing to 10 min.", "r²SCAN+U single point, 22 runs (spin-polarised): from 13 s (20 atoms, 96 k-points, light settings) to 87 s (40 atoms, 96 k-points) on 16 vCPUs (AMD EPYC), summing to 14 min.", "r²SCAN+U search for the lowest filling of the orbitals, 7 runs (20 atoms, 12 k-points, spin-polarised, light settings): 17 to 56 s each on 4 vCPUs (AMD EPYC), summing to 4.2 min.", "r²SCAN+U relaxation, 8 runs (spin-polarised): from 15 s (20 atoms, 54 k-points, 6 steps) to 3.6 min (40 atoms, 48 k-points, 12 steps) on 16 vCPUs (AMD EPYC), summing to 9.7 min.", "r²SCAN+U single point, 11 runs (spin-polarised, light settings): from 25 s (20 atoms, 96 k-points) to 2.2 min (40 atoms, 48 k-points) on 16 vCPUs, summing to 12 min.", "r²SCAN+U single point with band energies, 3 runs (20 atoms, 192 k-points, spin-polarised): from 26 s (bands at 15 k-points) to 43 s (bands at 201 k-points) on 16 vCPUs (AMD EPYC), summing to 1.8 min.", "The learned potential PET-OMat, first guess at the structure, which DFT may not use (20 atoms): 22 s on 4 vCPUs (Intel Xeon).", "r²SCAN+U single point, 20 runs (20 atoms): from 12 s (24 k-points, spin-polarised, light settings) to 39 s (54 k-points, spin-polarised) on 4 vCPUs (AMD EPYC), summing to 7.6 min.", "r²SCAN+U single point, 26 runs (spin-polarised): from 11 s (20 atoms, 96 k-points, light settings) to 15 min (80 atoms, 5×5×5 k-mesh) on 16 vCPUs (AMD EPYC), summing to 34 min.", "r²SCAN+U relaxation, 10 runs (spin-polarised): from 20 s (20 atoms, 54 k-points, 6 steps) to 5.7 min (80 atoms, 3×3×3 k-mesh, 5 steps) on 16 vCPUs (AMD EPYC), summing to 16 min.", "r²SCAN+U single point with band energies, 3 runs (20 atoms, 192 k-points, spin-polarised): from 21 s (bands at 45 k-points) to 53 s (bands at 202 k-points) on 16 vCPUs (AMD EPYC), summing to 1.8 min.", "The learned potential PET-OMat, relaxations of the shaken end members, with the choice of their supercell (80 atoms): 33 s on 4 vCPUs (Intel Xeon).", "icet and the learned potential PET-OMat, search for a special quasirandom structure, and its relaxation to start DFT from (80 atoms): 30 s on 4 vCPUs (Intel Xeon).", "Together these used 25 vCPU-hours.", "Its runs, timed or not, include those on its pure end members."]}}